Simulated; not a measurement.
{"formula": "Ag2PdCl4", "space_group": "Cmce", "property": "lattice thermal conductivity", "of": {"temperature_K": 300}, "method": {"name": "harmonic phonons by finite displacements in r²SCAN", "program": "Our DFT code for the forces and phonopy 4.13 for the interpolation, with our own scripts for the force constants and sums", "known_error": "In our tests of r²SCAN, 11 of 136 crystals with a measured structure had an imaginary mode, and in 7 crystals whose lowest mode was at 20i to 73i cm⁻¹, VASP's lay within 9 cm⁻¹ of it."}, "notes": ["Wavevectors q are in the reciprocal axes of the conventional cell.", "The remaining notes are on the crystal's structure and ground state.", "r²SCAN puts Cu's and Ag's filled d levels too high, so such a compound's gap is typically 1 to 2 eV too narrow, and can close."], "caution": "Some of these results are doubtful; see the notes after them.", "values": {"conductivity_W_per_m_K": null}, "structure": {"cell": {"a": 10.109, "b": 8.076, "c": 8.1}, "sites": [["Ag", "8e", 0.25, 0.2247, 0.25], ["Pd", "4a", 0, 0, 0], ["Cl", "8d", 0.2295, 0, 0], ["Cl", "8f", 0, 0.1957, 0.7907]], "relaxed_in": "r²SCAN", "starting_structure": "a measured one from the Crystallography Open Database"}, "ground_state": {"method": "r²SCAN", "program": "our DFT code", "energy_above_hull_meV_per_atom": 2, "magnetic_order": "none"}, "notes_on_the_results": {"notes": ["No conductivity was calculated, since the Boltzmann equation needs every phonon to be real.", "There are imaginary modes at 1 of the 6 wavevectors that were calculated. The lowest calculated mode is 17i cm⁻¹ at the zone-boundary point q = (1, 0, 0). It has 86% of its kinetic energy on Ag and 14% on Cl. Ag moves furthest. So the crystal would probably distort at 0 K, unless zero-point motion prevents it. Heat can make such a structure stable, which harmonic phonons can't show."]}, "run_times": {"this_property": ["Our DFT code, r²SCAN single point, 17 runs (14 atoms, 64 k-points): 20 to 35 s each on 4 vCPUs (AMD EPYC), summing to 8.7 min.", "Our DFT code, r²SCAN single point, 44 runs (28 atoms, 32 k-points): 17 to 26 s each on 16 vCPUs (AMD EPYC), summing to 16 min.", "Our DFT code, r²SCAN DFPT permittivity and Born charges with their ground state (14 atoms, 72 k-points, further k-points of its own for the field's response): 17 s on 16 vCPUs (AMD EPYC).", "phonopy, phonon spectrum and thermal properties from given force constants (14 atoms): 2 s on 4 vCPUs (AMD EPYC).", "phonopy, phonon density of states from given force constants (14 atoms): 2 s on 4 vCPUs (AMD EPYC).", "Together these used 5.0 vCPU-hours."]}}